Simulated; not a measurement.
{"formula": "Sr3Pd3Sb", "space_group": "Cmcm", "property": "Mössbauer parameters", "of": {"nucleus": "121Sb"}, "method": {"name": "r²SCAN", "program": "dft", "known_error": "In our tests its isomer shifts missed 16 measured ones by 0.5 mm/s on average, and its quadrupole couplings missed 83 measured ones of various elements, three of them Sb's, by 10% in the median."}, "notes": ["The parameters are for atoms at rest. Velocities are for the γ ray of 37.13 keV. The coupling is eQVzz, for the ground level's tabulated quadrupole moment Q of −543 mb (Stone, IAEA, INDC(NDS)-0833, 2021).", "The isomer shift is against InSb, from the density at the nucleus by a straight line that is fitted to the measured shifts of 16 sites. In our tests that line put InSb itself at +0.47 mm/s, and not at zero. How well it ranks similar crystals hasn't been tested.", "Spin–orbit coupling is left out, which can move the gradients at and beside Sb. In our tests it moved some heavy elements' by next to nothing, and Bi's in Bi₂Se₃ by over half."], "structure": {"cell": {"a": 4.545, "b": 10.998, "c": 14.627}, "sites": [["Sr", "4c", 0, 0.0063, 0.25], ["Sr", "8f", 0, 0.2883, 0.102], ["Pd", "4c", 0, 0.706, 0.25], ["Pd", "8f", 0, 0.4239, 0.5904], ["Sb", "4a", 0, 0, 0]], "relaxed_in": "r²SCAN", "starting_structure": "a calculated one from the Alexandria database"}, "values": {"sites": {"Sb": {"isomer_shift_mm_per_s": 1.31, "quadrupole_coupling_mm_per_s": 6.43, "Vzz_1e21_V_per_m2": -14.7, "asymmetry": 0.09, "Vzz_axis": "at 87° to its shortest bond (to Pd)"}}}, "ground_state": {"method": "r²SCAN", "program": "dft", "energy_above_hull_meV_per_atom": 121, "magnetic_order": "none"}, "notes_on_the_results": {"notes": ["By Löwdin's projections, Sb's valence shell holds 1.48 s and 3.63 p electrons, of which the p orbital along the axis of Vzz holds 1.34 electrons, and the two across it 1.15 each on average. These counts move charge from anions to cations, so they compare only between sites with like neighbours, and to about 0.03 electron. In our tests an imbalance of under 0.2 electron followed the gradient poorly. In a few test crystals an s electron was worth about −19 mm/s of shift, and a p electron +1."]}, "run_times": {"this_property": ["r²SCAN single point with electric field gradients, 2 runs (14 atoms): 25 s (288 k-points) and 38 s (480 k-points) on 16 vCPUs (Intel Xeon).", "r²SCAN single point (14 atoms, 288 k-points): 20 s on 16 vCPUs (AMD EPYC).", "Together these used 22 vCPU-minutes."]}}